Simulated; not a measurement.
{"formula": "CoBr2·2H2O", "space_group": "C2/m", "property": "Bader charges", "method": {"name": "r²SCAN+U+rVV10 (U = 2.3 eV on Co), with Bader's analysis of the density", "program": "our DFT code", "known_error": "In our tests on over 100 crystals, our DFT code's and VASP's mean charges of an element differed by 0.01 e in the median, and by about 0.3 e at most, in perchlorates, where our DFT code's match a calculation with all the electrons."}, "notes": ["A Bader charge is not an oxidation state: in a salt it's usually smaller, and in an alloy it also counts how the atoms share the space.", "Our own script averages the atoms' charges, and gives any maximum of the density on a bond between two like atoms of a non-metal or metalloid to those atoms.", "The remaining notes are on the crystal's structure and ground state.", "In our tests on oxides, the gap in r²SCAN with a U missed measured ones by 0.5 eV on average, and was about as often too wide as too narrow.", "r²SCAN+U+rVV10 can choose the wrong magnetic order, or give one to a crystal that really has none."], "structure": {"cell": {"a": 7.631, "b": 8.68, "c": 3.707, "beta": 97.96}, "sites": [["Co", "2a", 0, 0, 0], ["O", "4g", 0, 0.2327, 0], ["H", "8j", 0.0865, 0.2986, 0.1436], ["Br", "4i", 0.245, 0, 0.5651]], "relaxed_in": "r²SCAN+U+rVV10 (U = 2.3 eV on Co)", "starting_structure": "a calculated one from the Materials Project"}, "values": {"mean_charges_e": {"Co": 1.3, "O": -1.24, "H": 0.62, "Br": -0.64}, "mean_basin_volumes_Å3": {"Co": 10.6, "O": 17.2, "H": 2.2, "Br": 33.9}}, "ground_state": {"method": "r²SCAN+U+rVV10", "program": "our DFT code", "energy_above_hull_meV_per_atom": 2, "magnetic_order": "antiferromagnetic"}, "run_times": {"this_property": ["Our DFT code, r²SCAN+U+rVV10 single point with Bader charges (18 atoms, 168 k-points, spin-polarised): 21 s on 16 vCPUs (AMD EPYC)."]}}